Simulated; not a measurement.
{"formula": "Tl2(SeH)I", "space_group": "P2_1/m", "property": "orbital make-up of the electronic states", "method": {"name": "r²SCAN+rVV10, with Löwdin's projections of the states", "program": "our DFT code", "known_error": "In our tests on 61 crystals, our DFT code and VASP agreed within 0.05 eV on a centre and 1 point on a share nine times in ten, but another choice of orbitals often changes a share by 10 to 60% of itself, and typically moves a centre by 0.1 eV, or by 0.3 for an early metal's d and 0.7 for a metal's p."}, "notes": ["Our DFT code projects the states on free atoms' orbitals, made orthogonal by Löwdin's method, and our own script averages over energy, so counts and shares are approximate.", "A shell's centre is the mean energy of the middle 80% of its filled states, over all its element's atoms, and its marks are the means around their 10% and 90% points. Its count includes its share of the bonds, so a formally empty shell has one too.", "The shares of the highest filled and the lowest empty state are means over any states that are degenerate with them. Those within 0.3 eV can differ, since a flatter band nearby can outweigh that state.", "The rest of the states lies in shells that aren't named, such as most elements' outer s, or in no orbital, as between the atoms.", "These states are calculated without spin–orbit coupling, which would split I 5p, Se 4p and Tl 6p.", "The remaining notes are on the crystal's structure and ground state.", "Without spin–orbit coupling, the gap in r²SCAN+rVV10 of a halide of Tl or Pb is typically about 10% too narrow.", "With spin–orbit coupling a gap in r²SCAN+rVV10 is usually too narrow, so it needn't be nearer the real one than the gap without."], "structure": {"cell": {"a": 6.687, "b": 4.85, "c": 9.454, "beta": 108.09}, "sites": [["Tl", "2e", 0.2109, 0.25, 0.0595], ["Tl", "2e", 0.2252, 0.25, 0.4993], ["H", "2e", 0.9355, 0.25, 0.7079], ["Se", "2e", 0.7127, 0.25, 0.7028], ["I", "2e", 0.7289, 0.25, 0.2008]], "relaxed_in": "r²SCAN+rVV10", "starting_structure": "a calculated one from the Alexandria database"}, "values": {"filled_shells": {"Tl 6s": {"electrons_per_atom": 1.9, "centre_eV": -4.41, "lower_mark_eV": -5.9, "upper_mark_eV": -0.8}, "Tl 6p": {"electrons_per_atom": 1.0, "centre_eV": null, "lower_mark_eV": null, "upper_mark_eV": -0.9}, "H 1s": {"electrons_per_atom": 0.6, "centre_eV": -4.8, "lower_mark_eV": -5.8, "upper_mark_eV": -3.4}, "Se 4p": {"electrons_per_atom": 4.4, "centre_eV": -2.38, "lower_mark_eV": null, "upper_mark_eV": -0.5}, "I 5p": {"electrons_per_atom": 5.3, "centre_eV": -1.7, "lower_mark_eV": -3.4, "upper_mark_eV": -0.8}}, "shares_within_0.3_eV_of_the_valence_band_top_percent": {"Se 4p": 43, "I 5p": 25, "Tl 6s": 22, "Tl 6p": 9, "the rest": 1}, "shares_within_0.3_eV_of_the_conduction_band_bottom_percent": {"Tl 6p": 73, "Se 4p": 6, "I 5p": 2, "H 1s": 2, "Tl 6s": 2, "the rest": 14}, "shares_of_the_highest_filled_state_percent": {"Se 4p": 40, "Tl 6s": 29, "I 5p": 26, "Tl 6p": 5, "the rest": 1}, "shares_of_the_lowest_empty_state_percent": {"Tl 6p": 77, "Se 4p": 2, "Tl 6s": 1, "H 1s": 1, "I 5p": 1, "the rest": 18}}, "ground_state": {"method": "r²SCAN+rVV10", "program": "our DFT code", "energy_above_hull_meV_per_atom": 14, "magnetic_order": "none"}, "notes_on_the_results": {"notes": ["Part of Tl 6p lies far down, among the s bands, which pull its lower mark down to −12.4 eV, and can pull its centre too, which comes out at −3.66 eV, so neither is given as a value.", "Part of Se 4p lies far down, among the s bands, which pull its lower mark down to −5.5 eV, so that isn't given as a value.", "Energies are from the valence-band top, and states are counted down to −12 eV, or −17 for Tl 6s, Tl 6p, Se 4p and I 5p. A shell may have gaps between its marks, so its centre is a mean and needn't be a level. Weight in a distant band can pull a mark far out, and the centre too."]}, "run_times": {"this_property": ["Our DFT code, r²SCAN+rVV10 single point with density of states (10 atoms, 60 k-points, 756-point k-mesh for the density of states): 39 s on 16 vCPUs (Intel Xeon)."]}}